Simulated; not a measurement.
{"formula": "Ti3Te", "space_group": "Pm-3m", "property": "magnetocrystalline anisotropy and orbital moments", "method": {"name": "r²SCAN with spin–orbit coupling, in the projected form, by second variation, summed by tetrahedra, without the spins' canting", "program": "dft", "known_error": "On 20 ferromagnetic metals in our tests, given their measured structures and orders, it had the measured easy direction for 16 and the anisotropy constant within a factor of two for 10, but another order can reverse its sign. r²SCAN has no unique form for spins that can tilt. On 60 random magnets with small cells, in the DFT code but with smearing, older PAW data and coarser k-meshes, the spin–orbit part in its multicollinear form, which we trust less, differed from the projected form's by a median of 21%, and had the other sign for 6."}, "notes": ["In the calculated order, spins are opposed in half of the Ti–Ti pairs at 2.93 Å and in all at 4.14 Å. The real crystal's pattern can be another.", "The anisotropy is for 0 K, and includes the dipolar energy. We haven't tested the orbital moments against measurements."], "caution": "The crystal's structure or ground state is in some doubt; see the notes after the results.", "values": {"anisotropy_constant_MJ_per_m3": -0.1, "anisotropy_energy_meV_per_magnetic_atom": -0.015, "easy_plane_at_right_angles_to": "[111]", "direction_is_clear_of_the_k_point_error": true, "orbital_moments_μB": {"spins along [111]": {"Ti": -0.007}, "spins along [1 −1 0]": {"Ti": -0.005}}}, "structure": {"cell": {"a": 4.138}, "sites": [["Ti", "3c", 0, 0.5, 0.5], ["Te", "1a", 0, 0, 0]], "relaxed_in": "r²SCAN", "starting_structure": "a calculated one from the Open Quantum Materials Database"}, "ground_state": {"method": "r²SCAN", "program": "dft", "energy_above_hull_meV_per_atom": 114, "magnetic_order": "antiferromagnetic"}, "notes_on_the_results": {"notes": ["Spin–orbit coupling is added to the collinear state by second variation. In r²SCAN the spin moments within atomic spheres are Ti ±0.47 μB.", "The spins lie in the plane at right angles to [111]. Along [111] they cost 0.0149 meV per magnetic atom more, so K = −0.101 MJ/m³, to within about 0.003 from the k-points and how they are summed. The order has less symmetry than the crystal, and these directions are for one of its domains.", "In meV per magnetic atom, the energy along [1 −1 0] less that along [111] is made of −0.0107 from spin–orbit coupling in second variation with smearing, −0.0008 from removing the smearing and −0.0035 from the dipolar fields between the atoms (without a sample's shape). Half the change in each element's spin–orbit energy is Ti −0.0011, Te −0.0095. That splits what two elements cause together equally between them, and would add up to the first part if second order were exact.", "Orbital moments are means over a site's atoms, projected on orthogonalised (Löwdin) atomic orbitals, in second variation, and positive where parallel to the atom's spin.", "The dipolar part is summed over the spin density of the run without spin–orbit coupling. It leaves out each atom's field on itself, taking an atom to be all the points that lie nearest to it. With touching spheres as the atoms, it would be −0.0036 meV per magnetic atom, in place of −0.0035.", "In its projected form, r²SCAN sees the spin density only along the direction that is being tested, so a tilt of the spins away from that direction has no exchange field. Symmetry lets the spins cant when they lie along some of these directions. The projected form leaves out the energy of that canting, which can exceed the whole anisotropy, and reverse its sign.", "The finest k-mesh has 2,744 points. The directions' energies are summed on it by tetrahedra, which have no smearing but converge more slowly with the k-mesh. The density, the spin and orbital moments and the elements' shares have a Gaussian smearing of 0.1 eV. The PAW data and the cutoff, of 396 eV, are the defaults of the DFT code.", "The remaining notes are on the crystal's structure and ground state.", "Another structure of this formula, one built by analogy with a form of Zr₃Te, in space group I-4, lies 89 meV per atom below the crystal.", "DFT often gives a metal weak moments that the real one lacks, so this one's may not be real."]}, "run_times": {"this_property": ["r²SCAN single point (8 atoms, 7×7×7 k-mesh, spin-polarised): 11 s on 4 vCPUs (Intel Xeon).", "NumPy and SciPy, dipolar sum over the spin density: 2 s on 4 vCPUs (Intel Xeon).", "r²SCAN single point with force-theorem magnetic anisotropy, continued from the converged state (8 atoms, 7×7×7 k-mesh, 14×14×14 k-mesh for the non-self-consistent bands, spin-polarised): 2.0 min on 4 vCPUs (Intel Xeon).", "Together these used 9.0 vCPU-minutes."]}}